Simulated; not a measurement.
{"series": "Guests put into the same voids of amorphous Cu₅₀Zr₅₀, in which only the guest changes", "guest": "Ir", "host": "amorphous Cu₅₀Zr₅₀", "what": "One extra Ir atom, put in turn into each cell's roomiest void and the roomiest that lies 4.5 Å or more from that, and the lowest way that was found out of the place in which it comes to rest. That can be the site of a host atom, which it has pushed away. These are single hops, often uphill or with neighbours moving too, and not a path across the film.", "method": "Plane-wave PAW DFT in our DFT code, in neutral cells at the host's own lattice, with a Gaussian smearing of 0.1 eV and no vibrational terms. r²SCAN relaxed the atoms to about 0.025 eV/Å, and ran climbing-image elastic bands to 0.06, at the one k-point (¼, ¼, ¼) and without the program's default test that a top has only one unstable direction. Its energies are single points with a search for lower electronic states, on a shifted 2×2×2 mesh, with a smooth cutoff centred on 570 eV, and are extrapolated to no smearing. PBEsol and RPBE have the same structures, scaled to the host's volume in that functional, with no relaxation or search of their own, so a very low barrier can come out negative. They start from r²SCAN's state, or for a foreign guest from V to Ni afresh, with a moment on it.", "search": "The learned potential PET-MAD-S 1.6 let the guest fall, up to six times, to any lower state that it found within 2 Å or behind a barrier under 0.3 eV. It then pulled it in up to 16 directions until it rested in a well 2 Å or more away, and relaxed up to six of those paths. r²SCAN ran up to four of the lowest. From r²SCAN's start, another learned potential then made bands to up to 32 points around the guest, and r²SCAN ran up to three of the lowest. Where r²SCAN met a lower start, both searches proposed again from there, for up to six rounds in all. r²SCAN's lowest band from the last start that moves the guest 1.8 Å or more is given, with any that ends in a well preferred. In 1 of the voids a like guest's result pointed to a much lower path or site, so its path, or its whole structure with this guest in its place, was tried too, with more rounds from any lower start. ", "definitions": "The solution energy is the cell's with the guest, less the host's and that of an atom of the guest's element. Where the host relaxed to a lower state once the guest was taken out, that state is the reference (host_settled_by_eV). The barrier is the path's top over its start, and the top over the element is the sum of those two. Any settling of the glass along the path counts in its top and end. An element's reference is its crystal, relaxed in each functional: face-centred cubic Ir. A rate is (kT/h) exp(−barrier/kT), with that prefactor assumed, for a guest that is already at the start. It ignores the hop back, and so is no rate of diffusion. Neighbours lie within 0.45 Å of the sum of the two covalent radii. Charges and volumes are Bader's, and are null where the program warned of unstable basins at or beside the guest, and for Be, whose charges proved erratic. Moments are Hirshfeld's, and in a host that is otherwise no magnet a small one on the cell alone may be an artefact. atoms_near lists those within 3.6 Å of the guest, by their x, y and z from it in Å. band is at the one k-point, and gives each image's distance of the guest from its start in Å, and its energy in eV. Of the other bands, an unfinished one was usually stopped as too high, so its top is no saddle, and one to no well ends under 0.05 eV below its top. band's_warnings are the program's own codes. estimated_change_at_a_relaxed_volume_eV comes from the pressures and the bulk modulus, and isn't included in any value.", "lab_check": "This missed its check. In 16 scored cases in glasses of metals alone, the main method's mean barrier was on average 48% from the measured activation energy of diffusion (Hahn et al., 1987; Dörner and Mehrer, 1991; Sharma et al., 1994; Faupel et al., 2003; Rigoni et al., 2024), and too low in all, where our mark was 20%. So these single hops' barriers and rates shouldn't be taken for those of long-range diffusion. Changes between guests in one glass were off by a mean of 0.18 eV, or 65% of their measured size, and 8 of the 8 over 0.3 eV had the right sign. Ag's mean barrier in CuZr was 32% over a doubtful measurement that we had set aside beforehand. No solution energy was checked.", "known_errors": "Sites differ, so in nitrides and carbides a case's mean solution energy has a standard error of about 0.24 eV (34% of its typical size), and its mean barrier one of 0.23 eV (18%). In other hosts those are 0.16 eV (26%) and 0.18 eV (16%). A missed path leaves a barrier too high, and a missed site leaves a solution energy too high and usually its barrier too low. A settling of the glass that no run exposed counts as binding, and leaves a solution energy too low. The later rounds of the search lowered the first round's top by over 0.1 eV in 161 of 791 voids. In 5% of hops the motion across the top is chiefly the host's, so the barrier of the guest's own step may differ. In 15 cases, a search twice as hard from another seed moved 90 solution energies by a mean of 0.24 eV (31% of their mean size): 22 down and 14 up by over 0.1 eV, and at worst by 2.0. It moved 88 barriers by a mean of 0.29 eV (22% of their mean size): 22 down and 24 up by over 0.1 eV, and at worst by 2.5. It moved those 15 cases' mean barriers by a mean of 0.16 eV (12% of their mean size). Going from the one k-point to the mesh moved 1309 barriers of voids and vacancies by a mean of 0.05 eV (5% of their mean size), and a 3×3×3 mesh then moved 16 voids' barriers by a mean of 0.02 eV (1% of their mean size). VASP's r²SCAN, on the same structures, differed from 23 barriers by a mean of 0.005 eV (0.5% of their mean size). The test of a top's order left 13 voids' barriers unchanged, 12 of them in metallic glasses. Three more, in trial cells of nitrides, gave no comparison, as the repeat found a lower start. No larger cell was tried.", "the_host": {"cells": "3 periodic cells with no surface, chosen from four or five for a low energy and no strong Bragg peak, though so small a cell can be partly ordered or demixed. Learned potentials quenched them from the melt (NEP89, under 1 GPa, at about 1 and 6 K/ps). The learned PET-MAD-S 1.6 annealed each briefly and kept whichever of 530 or more local disturbances, swaps of unlike atoms among them, lowered it, and r²SCAN relaxed it to about zero stress. Such a glass can still settle further, and a deposited film can be more porous, less pure or crystalline.", "atoms_in_a_cell": {"Cu": 50, "Zr": 50}, "in_r²SCAN_without_spin": {"density_g_cm3": 7.39, "one_cell's_rough_bulk_modulus_GPa": 120, "states_at_the_Fermi_level_per_eV_and_atom": 0.82}}, "over_the_voids": {"solution_energy_eV": {"count": 6, "mean": {"r²SCAN": -1.53, "PBEsol": -1.23, "RPBE": -1.38}, "r²SCAN's_range": [-1.86, -1.13], "r²SCAN's_standard_error": 0.12, "methods'_agreement_beyond_0.05_eV": {"on_each_member's_sign": {"agree": 6, "disagree": 0}, "on_each_pair's_order": {"agree": 14, "disagree": 0, "too_close_to_tell": 1}}}, "barrier_eV": {"count": 6, "mean": {"r²SCAN": 0.78, "PBEsol": 0.7, "RPBE": 0.67}, "r²SCAN's_range": [0.32, 1.16], "r²SCAN's_standard_error": 0.14, "methods'_agreement_beyond_0.05_eV": {"on_each_member's_sign": {"agree": 6, "disagree": 0}, "on_each_pair's_order": {"agree": 11, "disagree": 2, "too_close_to_tell": 2}}}, "top_over_the_element_eV": {"count": 6, "mean": {"r²SCAN": -0.75, "PBEsol": -0.53, "RPBE": -0.7}, "r²SCAN's_range": [-0.96, -0.35], "r²SCAN's_standard_error": 0.09, "methods'_agreement_beyond_0.05_eV": {"on_each_member's_sign": {"agree": 6, "disagree": 0}, "on_each_pair's_order": {"agree": 12, "disagree": 0, "too_close_to_tell": 3}}}}, "voids": [{"cell": 1, "doubts": ["Some of these results are doubtful; see the notes after them."], "solution_energy_eV": {"r²SCAN": -1.74, "PBEsol": -1.42, "RPBE": -1.64}, "barrier_eV": {"PBEsol": 0.76, "RPBE": 0.95}, "top_over_the_element_eV": {"r²SCAN": -0.72, "PBEsol": -0.66, "RPBE": -0.69}, "end_over_start_eV": {"r²SCAN": 0.97, "PBEsol": 0.74, "RPBE": 0.86}, "log10_of_the_hop's_rate_per_s": {"100 °C": {"r²SCAN": -0.8, "PBEsol": 2.6, "RPBE": 0.1, "spread": 3.4}, "400 °C": {"r²SCAN": 5.5, "PBEsol": 7.4, "RPBE": 6.1, "spread": 1.9}}, "in_r²SCAN": {"start's_distance_from_the_void_Å": 0.3, "at_the_start": {"neighbours": {"Cu": {"count": 1, "shortest_Å": 2.99, "mean_Å": 2.99}, "Zr": {"count": 8, "shortest_Å": 2.55, "mean_Å": 2.78}}, "charge_e": -2.61, "volume_Å³": 27.5, "moment_μB": 0.0, "cell's_moment_μB": 0.7, "atoms_near": "Zr -1.41 1.90 -0.95; Zr 2.31 -0.93 0.77; Zr 0.17 -2.16 -1.54; Zr -0.09 0.18 2.65; Zr 1.54 0.68 -2.14; Zr -2.57 -0.96 0.16; Zr 1.59 2.20 1.04; Cu -1.30 -0.19 -2.69; Zr -0.54 -2.86 1.75"}, "host_atoms_displaced_over_1_Å_at_the_start": {}, "rise_in_the_cell's_pressure_on_insertion_GPa": 1.32, "estimated_change_at_a_relaxed_volume_eV": {"solution_energy": -0.08, "barrier": 0.03}, "at_the_top": {"neighbours": {"Cu": {"count": 6, "shortest_Å": 2.49, "mean_Å": 2.75}, "Zr": {"count": 6, "shortest_Å": 2.59, "mean_Å": 2.9}}, "charge_e": -1.69, "volume_Å³": 22.9, "moment_μB": 0.0, "cell's_moment_μB": 1.6, "atoms_near": "Cu 1.81 -1.70 0.13; Cu 0.12 -1.94 -1.66; Zr -1.83 -0.10 1.82; Cu 0.64 1.13 2.24; Zr -0.66 0.89 -2.35; Zr 1.26 2.41 -0.21; Cu -0.75 -2.63 0.64; Zr -2.50 -1.29 -0.92; Cu 0.59 -1.44 2.57; Zr 2.40 0.29 -1.87; Cu 2.71 0.18 1.46; Zr -2.94 1.82 -0.35"}, "moving_most_across_the_top": "Zr, 2.6 Å from the guest", "at_the_end": {"neighbours": {"Cu": {"count": 6, "shortest_Å": 2.5, "mean_Å": 2.77}, "Zr": {"count": 6, "shortest_Å": 2.6, "mean_Å": 2.93}}, "charge_e": -1.67, "volume_Å³": 23.3, "moment_μB": 0.0}, "jump_Å": 2.91, "neighbours_left_behind": 5, "other_atoms_that_moved_over_1_Å": ["Zr 1.2"], "band": [[0.0, 0.0], [0.4, 0.18], [1.0, 0.75], [1.7, 0.9], [2.1, 0.94], [2.7, 1.11], [3.0], [2.9], [2.9, 0.96]], "other_bands'_tops_eV": ["1.14", "1.19", "1.27", "1.27 (unfinished)", "1.43 (unfinished)"], "moved_with_spin": false, "rise_in_the_cell's_pressure_from_start_to_top_GPa": -0.3}, "notes_on_the_results": {"doubts": ["The end lies under 0.05 eV below the top, on the band or in the single points, so the guest may fall straight back."]}}, {"cell": 1, "took_the_site_of_a_host_atom": "Zr", "solution_energy_eV": {"r²SCAN": -1.51, "PBEsol": -1.13, "RPBE": -1.3}, "barrier_eV": {"r²SCAN": 1.16, "PBEsol": 1.08, "RPBE": 0.92}, "top_over_the_element_eV": {"r²SCAN": -0.35, "PBEsol": -0.05, "RPBE": -0.38}, "end_over_start_eV": {"r²SCAN": 0.56, "PBEsol": 0.44, "RPBE": 0.39}, "log10_of_the_hop's_rate_per_s": {"100 °C": {"r²SCAN": -2.7, "PBEsol": -1.7, "RPBE": 0.4, "spread": 3.1}, "400 °C": {"r²SCAN": 4.5, "PBEsol": 5.1, "RPBE": 6.2, "spread": 1.7}}, "in_r²SCAN": {"start's_distance_from_the_void_Å": 1.7, "at_the_start": {"neighbours": {"Cu": {"count": 4, "shortest_Å": 2.74, "mean_Å": 2.78}, "Zr": {"count": 7, "shortest_Å": 2.6, "mean_Å": 2.88}}, "charge_e": -1.89, "volume_Å³": 24.6, "moment_μB": 0.0, "atoms_near": "Zr -2.49 -0.71 0.25; Zr 2.60 0.31 0.00; Zr -0.77 -0.14 2.62; Cu 1.03 2.03 -1.53; Cu -1.84 1.86 -0.82; Cu 1.62 -1.43 1.76; Cu -1.32 -1.92 -1.66; Zr -0.80 0.46 -2.82; Zr -0.18 2.93 0.82; Zr 1.49 -2.10 -1.68; Zr -0.07 -3.08 0.59; Cu -2.69 1.56 1.67"}, "host_atoms_displaced_over_1_Å_at_the_start": {"Cu": 3, "Zr": 3}, "rise_in_the_cell's_pressure_on_insertion_GPa": 1.08, "estimated_change_at_a_relaxed_volume_eV": {"solution_energy": -0.05, "barrier": -0.02}, "at_the_top": {"neighbours": {"Cu": {"count": 5, "shortest_Å": 2.72, "mean_Å": 2.91}, "Zr": {"count": 5, "shortest_Å": 2.48, "mean_Å": 2.6}}, "charge_e": -1.74, "volume_Å³": 22.5, "moment_μB": 0.0, "atoms_near": "Zr -1.12 -1.44 -1.68; Zr 1.77 0.80 1.53; Zr -0.53 2.44 -0.72; Zr -1.67 -1.56 1.38; Cu 1.10 -2.48 0.26; Zr 2.24 -0.80 -1.42; Cu -2.74 0.47 -0.11; Cu -1.44 1.56 1.86; Cu 0.59 0.89 -2.87; Cu 2.14 2.06 -1.06; Cu -2.04 1.03 -2.40; Cu -0.26 0.10 3.41"}, "moving_most_across_the_top": "the guest", "at_the_end": {"neighbours": {"Cu": {"count": 4, "shortest_Å": 2.58, "mean_Å": 2.81}, "Zr": {"count": 6, "shortest_Å": 2.53, "mean_Å": 2.7}}, "charge_e": -1.91, "volume_Å³": 23.3, "moment_μB": 0.0, "cell's_moment_μB": 0.5}, "jump_Å": 2.3, "neighbours_left_behind": 6, "other_atoms_that_moved_over_1_Å": ["Zr 2.0", "Cu 1.5"], "band": [[0.0, 0.0], [0.2, 0.09], [0.9, 0.32], [1.3, 0.55], [1.6, 0.92], [1.7, 1.01], [1.9, 1.13], [2.1, 0.89], [2.2, 0.65], [2.3, 0.59]], "other_bands'_tops_eV": ["1.13", "1.13", "1.16", "1.53 (unfinished)", "1.53 (unfinished)", "1.71 (unfinished)"], "moved_with_spin": false, "rise_in_the_cell's_pressure_from_start_to_top_GPa": 0.21}}, {"cell": 2, "solution_energy_eV": {"r²SCAN": -1.65, "PBEsol": -1.43, "RPBE": -1.53}, "barrier_eV": {"r²SCAN": 0.85, "PBEsol": 0.82, "RPBE": 0.77}, "top_over_the_element_eV": {"r²SCAN": -0.8, "PBEsol": -0.61, "RPBE": -0.75}, "end_over_start_eV": {"r²SCAN": 0.76, "PBEsol": 0.73, "RPBE": 0.68}, "log10_of_the_hop's_rate_per_s": {"100 °C": {"r²SCAN": 1.4, "PBEsol": 1.8, "RPBE": 2.4, "spread": 1.0}, "400 °C": {"r²SCAN": 6.8, "PBEsol": 7.0, "RPBE": 7.4, "spread": 0.6}}, "in_r²SCAN": {"start's_distance_from_the_void_Å": 0.4, "at_the_start": {"neighbours": {"Cu": {"count": 4, "shortest_Å": 2.58, "mean_Å": 2.8}, "Zr": {"count": 6, "shortest_Å": 2.56, "mean_Å": 2.73}}, "charge_e": null, "moment_μB": 0.0, "cell's_moment_μB": 1.8, "atoms_near": "Zr -0.74 0.91 2.27; Cu -0.06 -1.70 1.94; Cu -0.65 -1.12 -2.24; Zr 2.16 -1.31 -0.73; Zr 0.83 1.27 -2.25; Zr -2.20 1.50 -0.89; Zr 2.10 1.73 0.77; Zr -2.32 -1.70 -0.08; Cu -0.17 2.95 0.12; Cu 0.00 -3.03 -0.48"}, "host_atoms_displaced_over_1_Å_at_the_start": {}, "rise_in_the_cell's_pressure_on_insertion_GPa": 0.91, "estimated_change_at_a_relaxed_volume_eV": {"solution_energy": -0.04, "barrier": -0.01}, "at_the_top": {"neighbours": {"Cu": {"count": 2, "shortest_Å": 2.61, "mean_Å": 2.89}, "Zr": {"count": 8, "shortest_Å": 2.68, "mean_Å": 2.94}}, "charge_e": null, "moment_μB": 0.0, "cell's_moment_μB": 0.0, "atoms_near": "Cu -1.56 -1.05 1.80; Zr 0.90 2.48 0.49; Zr 1.25 -1.39 -1.95; Zr 0.94 -0.27 2.55; Zr -0.55 1.48 -2.30; Zr -1.99 1.41 1.38; Zr 0.12 -2.83 0.82; Cu 2.91 0.83 0.93; Zr -3.07 -1.20 -0.60; Cu -1.25 -2.91 -1.34; Cu -1.75 -0.84 -2.87; Zr 2.49 1.44 -2.02"}, "moving_most_across_the_top": "the guest", "at_the_end": {"neighbours": {"Cu": {"count": 2, "shortest_Å": 2.65, "mean_Å": 2.74}, "Zr": {"count": 8, "shortest_Å": 2.61, "mean_Å": 2.9}}, "charge_e": null, "moment_μB": 0.0, "cell's_moment_μB": 0.7}, "jump_Å": 2.0, "neighbours_left_behind": 5, "other_atoms_that_moved_over_1_Å": ["Zr 1.1", "Cu 1.1", "Cu 1.1"], "band": [[0.0, 0.0], [0.3, 0.12], [0.6, 0.27], [0.8, 0.49], [1.1, 0.7], [1.6, 0.87], [2.0, 0.76]], "other_bands'_tops_eV": ["1.01", "1.45 (unfinished)", "1.62 (unfinished)", "1.64 (unfinished)", "1.72 (unfinished)"], "moved_with_spin": false, "rise_in_the_cell's_pressure_from_start_to_top_GPa": 0.15}}, {"cell": 2, "solution_energy_eV": {"r²SCAN": -1.27, "PBEsol": -0.99, "RPBE": -1.19}, "barrier_eV": {"r²SCAN": 0.32, "PBEsol": 0.16, "RPBE": 0.18}, "top_over_the_element_eV": {"r²SCAN": -0.95, "PBEsol": -0.83}, "end_over_start_eV": {"r²SCAN": 0.05, "PBEsol": -0.25, "RPBE": -0.05}, "log10_of_the_hop's_rate_per_s": {"100 °C": {"r²SCAN": 8.6, "PBEsol": 10.7, "RPBE": 10.5, "spread": 2.1}, "400 °C": {"r²SCAN": 10.8, "PBEsol": 11.9, "RPBE": 11.8, "spread": 1.1}}, "host_settled_by_eV": {"r²SCAN": 0.06}, "in_r²SCAN": {"start's_distance_from_the_void_Å": 2.9, "at_the_start": {"neighbours": {"Cu": {"count": 3, "shortest_Å": 2.45, "mean_Å": 2.58}, "Zr": {"count": 6, "shortest_Å": 2.56, "mean_Å": 2.76}}, "charge_e": -1.98, "volume_Å³": 23.9, "moment_μB": 0.0, "cell's_moment_μB": 1.4, "atoms_near": "Cu 0.26 -2.21 -1.03; Cu 1.00 1.92 1.26; Zr -1.30 0.12 2.20; Zr 0.34 0.68 -2.50; Zr 2.63 -0.41 -0.07; Zr -2.38 -0.81 -0.90; Zr -1.28 2.41 -0.23; Cu 1.33 -0.53 2.41; Cu 1.59 -2.66 1.00; Zr -1.10 -2.91 1.24"}, "host_atoms_displaced_over_1_Å_at_the_start": {"Cu": 1, "Zr": 1}, "rise_in_the_cell's_pressure_on_insertion_GPa": 1.29, "estimated_change_at_a_relaxed_volume_eV": {"solution_energy": -0.08, "barrier": 0.03}, "at_the_top": {"neighbours": {"Cu": {"count": 3, "shortest_Å": 2.47, "mean_Å": 2.77}, "Zr": {"count": 7, "shortest_Å": 2.56, "mean_Å": 2.83}}, "charge_e": -2.05, "volume_Å³": 25.2, "moment_μB": 0.0, "cell's_moment_μB": 1.1, "atoms_near": "Cu 1.37 -0.08 2.06; Zr 0.32 -1.29 -2.19; Zr -2.09 1.57 0.43; Cu -2.17 -0.31 -1.50; Zr 2.41 1.06 -0.60; Zr -0.83 -1.93 1.78; Zr -0.25 1.94 -2.09; Zr 0.24 2.50 1.68; Cu -1.15 0.39 2.94; Zr 2.52 -2.08 0.20"}, "moving_most_across_the_top": "the guest", "at_the_end": {"neighbours": {"Cu": {"count": 3, "shortest_Å": 2.49, "mean_Å": 2.84}, "Zr": {"count": 7, "shortest_Å": 2.62, "mean_Å": 2.83}}, "charge_e": -2.21, "volume_Å³": 26.4, "moment_μB": 0.0, "cell's_moment_μB": 1.9}, "jump_Å": 2.0, "neighbours_left_behind": 4, "other_atoms_that_moved_over_1_Å": ["Cu 1.6", "Zr 1.0", "Cu 1.0"], "band": [[0.0, 0.0], [0.4, 0.24], [1.1, 0.08], [1.3, 0.06], [1.9, 0.42], [2.1, 0.3], [2.2, 0.28], [2.1, 0.35], [2.0, 0.3], [2.0, 0.13]], "other_bands'_tops_eV": ["1.06", "0.62 (unfinished)", "0.86 (unfinished)", "1.26 (unfinished)", "1.26 (unfinished)"], "moved_with_spin": false, "rise_in_the_cell's_pressure_from_start_to_top_GPa": -0.25}}, {"cell": 3, "solution_energy_eV": {"r²SCAN": -1.13, "PBEsol": -0.77, "RPBE": -0.86}, "barrier_eV": {"r²SCAN": 0.41, "PBEsol": 0.48, "RPBE": 0.31}, "top_over_the_element_eV": {"r²SCAN": -0.72, "PBEsol": -0.29, "RPBE": -0.55}, "end_over_start_eV": {"r²SCAN": 0.25, "PBEsol": 0.29, "RPBE": 0.17}, "log10_of_the_hop's_rate_per_s": {"100 °C": {"r²SCAN": 7.4, "PBEsol": 6.5, "RPBE": 8.7, "spread": 2.2}, "400 °C": {"r²SCAN": 10.1, "PBEsol": 9.6, "RPBE": 10.8, "spread": 1.2}}, "in_r²SCAN": {"start's_distance_from_the_void_Å": 1.1, "at_the_start": {"neighbours": {"Cu": {"count": 6, "shortest_Å": 2.49, "mean_Å": 2.85}, "Zr": {"count": 6, "shortest_Å": 2.57, "mean_Å": 2.79}}, "charge_e": -1.68, "volume_Å³": 22.6, "moment_μB": 0.0, "cell's_moment_μB": 1.9, "atoms_near": "Cu -1.17 -0.48 2.14; Zr 1.80 1.62 -0.86; Cu -0.85 1.75 -1.80; Zr -0.98 -2.37 -0.96; Zr 2.09 -1.79 -0.04; Zr -2.55 1.04 0.31; Cu 1.32 -0.96 2.39; Zr 0.85 -0.62 -2.73; Cu -2.00 -0.34 -2.14; Zr 1.20 1.71 2.13; Cu -0.46 2.99 0.36; Cu -0.31 -2.65 1.48"}, "host_atoms_displaced_over_1_Å_at_the_start": {"Cu": 1}, "rise_in_the_cell's_pressure_on_insertion_GPa": 1.24, "estimated_change_at_a_relaxed_volume_eV": {"solution_energy": -0.07, "barrier": -0.03}, "at_the_top": {"neighbours": {"Cu": {"count": 2, "shortest_Å": 2.59, "mean_Å": 2.6}, "Zr": {"count": 6, "shortest_Å": 2.54, "mean_Å": 2.74}}, "charge_e": -2.08, "volume_Å³": 25.7, "moment_μB": 0.0, "cell's_moment_μB": 0.9, "atoms_near": "Zr -0.20 2.49 -0.43; Cu 0.12 -0.26 2.57; Cu -2.00 0.73 1.51; Zr 1.50 -2.15 0.02; Zr -0.99 0.25 -2.50; Zr 2.19 0.60 -1.47; Zr -2.42 -1.40 -0.42; Zr 2.35 1.08 1.58; Cu -1.81 -1.72 2.11"}, "moving_most_across_the_top": "the guest", "at_the_end": {"neighbours": {"Cu": {"count": 3, "shortest_Å": 2.64, "mean_Å": 2.94}, "Zr": {"count": 9, "shortest_Å": 2.6, "mean_Å": 3.0}}, "charge_e": -2.14, "volume_Å³": 26.5, "moment_μB": 0.0, "cell's_moment_μB": 2.5}, "jump_Å": 2.42, "neighbours_left_behind": 5, "other_atoms_that_moved_over_1_Å": ["Zr 2.3", "Cu 1.4", "Cu 1.4", "Zr 1.3"], "band": [[0.0, 0.0], [0.6, 0.18], [1.1, 0.16], [1.5, 0.37], [1.9], [2.3, 0.42], [2.4, 0.36]], "other_bands'_tops_eV": ["0.54", "0.85 (unfinished)", "0.93 (unfinished)", "1.34 (unfinished)", "1.43 (unfinished)"], "moved_with_spin": false, "rise_in_the_cell's_pressure_from_start_to_top_GPa": 0.22}}, {"cell": 3, "doubts": ["Some of these results are doubtful; see the notes after them."], "solution_energy_eV": {"r²SCAN": -1.86, "PBEsol": -1.64, "RPBE": -1.72}, "barrier_eV": {"r²SCAN": 0.9, "PBEsol": 0.91, "RPBE": 0.9}, "top_over_the_element_eV": {"r²SCAN": -0.96, "PBEsol": -0.73, "RPBE": -0.82}, "end_over_start_eV": {"r²SCAN": 0.64, "PBEsol": 0.51, "RPBE": 0.46}, "log10_of_the_hop's_rate_per_s": {"100 °C": {"r²SCAN": 0.7, "PBEsol": 0.6, "RPBE": 0.8, "spread": 0.2}, "400 °C": {"r²SCAN": 6.4, "PBEsol": 6.3, "RPBE": 6.4, "spread": 0.1}}, "in_r²SCAN": {"start's_distance_from_the_void_Å": 0.7, "at_the_start": {"neighbours": {"Cu": {"count": 3, "shortest_Å": 2.64, "mean_Å": 2.81}, "Zr": {"count": 8, "shortest_Å": 2.57, "mean_Å": 2.9}}, "charge_e": null, "moment_μB": 0.0, "cell's_moment_μB": 1.4, "atoms_near": "Zr 0.51 0.83 -2.38; Zr 0.81 1.00 2.25; Zr 0.95 -2.20 1.08; Cu 0.56 -1.90 -1.75; Zr -2.36 0.89 0.89; Cu -0.84 2.50 -0.75; Zr -1.96 -2.10 -0.28; Zr 2.89 -0.13 -0.37; Cu -2.26 0.78 -1.87; Zr 1.75 2.95 -0.17; Zr -1.46 -1.51 2.84"}, "host_atoms_displaced_over_1_Å_at_the_start": {}, "rise_in_the_cell's_pressure_on_insertion_GPa": 1.04, "estimated_change_at_a_relaxed_volume_eV": {"solution_energy": -0.05, "barrier": 0.01}, "at_the_top": {"neighbours": {"Cu": {"count": 3, "shortest_Å": 2.7, "mean_Å": 2.82}, "Zr": {"count": 8, "shortest_Å": 2.6, "mean_Å": 2.96}}, "charge_e": null, "moment_μB": 0.0, "cell's_moment_μB": 2.1, "atoms_near": "Zr -1.07 2.08 1.13; Zr -0.16 -2.33 -1.32; Cu -0.89 1.89 -1.70; Zr 2.25 -1.18 0.91; Cu -1.18 -2.14 1.28; Zr 1.84 1.44 -1.56; Zr -0.07 -0.24 2.94; Zr -2.71 0.02 -1.16; Cu 2.24 -1.06 -1.70; Zr 2.16 1.77 1.94; Cu 0.62 3.41 -0.43"}, "moving_most_across_the_top": "Cu, 7.3 Å from the guest", "at_the_end": {"neighbours": {"Cu": {"count": 3, "shortest_Å": 2.65, "mean_Å": 2.76}, "Zr": {"count": 8, "shortest_Å": 2.59, "mean_Å": 2.94}}, "charge_e": null, "moment_μB": 0.0, "cell's_moment_μB": 0.7}, "jump_Å": 2.49, "neighbours_left_behind": 5, "other_atoms_that_moved_over_1_Å": ["Cu 2.4", "Cu 2.3", "Zr 2.2", "Zr 1.1", "Cu 1.0"], "band": [[0.0, 0.0], [0.7, 0.43], [1.1, 0.7], [1.5, 0.96], [1.6], [1.9, 0.76], [2.5, 0.65]], "band's_warnings": ["neb_end_point"], "other_bands'_tops_eV": ["1.60", "1.64", "1.15 (to no well)", "1.46 (unfinished)", "1.50 (unfinished)"], "moved_with_spin": false, "rise_in_the_cell's_pressure_from_start_to_top_GPa": -0.08}, "notes_on_the_results": {"doubts": ["The motion across the top is chiefly that of other atoms, so the barrier of the hopping atom's own step may differ."]}}], "run_times": ["a search for paths on the learned potential PET-MAD-S 1.6 (101 atoms): 3,113 s on 16 vCPUs (AMD EPYC).", "r²SCAN relaxations and elastic bands in our DFT code, for a guest in a void, 12 runs (101 atoms): 62 to 120 s each on one H200.", "searches for saddles and their ends with a learned potential, and not DFT, 7 runs (101 atoms): 124 to 260 s each on one shared H100.", "searches for lower electronic states, and single points in r²SCAN, PBEsol and RPBE, in our DFT code, 6 runs (100 to 101 atoms): 80 to 412 s each on one H200.", "r²SCAN relaxations and elastic bands in our DFT code, for a guest in a void, 3 runs (101 atoms): 53 to 107 s each on one H100.", "a search for paths on the learned potential PET-MAD-S 1.6 (101 atoms): 2,047 s on 4 vCPUs (AMD EPYC).", "searches for lower electronic states, and single points in r²SCAN, PBEsol and RPBE, in our DFT code (101 atoms): 189 s on one H100.", "r²SCAN relaxation of an element's crystal in our DFT code (1 atoms): 9 s on 8 vCPUs (AMD EPYC).", "PBEsol relaxation of an element's crystal in our DFT code (1 atoms): 7 s on 8 vCPUs (AMD EPYC).", "RPBE relaxation of an element's crystal in our DFT code (1 atoms): 7 s on 8 vCPUs (AMD EPYC).", "searches for lower electronic states, and single points in r²SCAN, PBEsol and RPBE, in our DFT code, 3 runs (100 atoms): 1,885 to 6,655 s each on 16 vCPUs (AMD EPYC)."]}